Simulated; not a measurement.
{"formula": "K3Sr(PO4)2", "space_group": "C2/m", "property": "relaxed structure and formation energy", "method": {"name": "r²SCAN", "program": "dft", "known_error": "On oxides and halides in our tests, it missed measured formation enthalpies by 0.07 eV per atom and volumes by 1% on average. Its competing phases and elements may have used any of our builds. Put on one zero, their energies agreed within 0.13 meV per atom in nine of ten, but about one magnetic run in fifty ended in another state."}, "notes": ["A learned potential took the relaxation's first steps, and DFT finished it. No distortion of lower symmetry was looked for, except any that an order of spins or orbitals brings, so the crystal may be unstable against one.", "The hull is built from a list of measured and predicted phases of these elements, in the same method. Most of those were relaxed by a learned potential and then loosely by DFT, which in a few left the potential's cell as it was.", "A label such as K1 counts that element's sites, in the structure's order.", "The formation energy is relative to bcc K, fcc Sr (ferromagnetic in r²SCAN, unlike the real metal; the moments lower that metal by about 8 meV per Sr atom), black P (measured enthalpies usually start from red P or else from white P, which lies higher) and O₂ molecules.", "Our list of phases has no other structure of this formula, so none was compared.", "Its gap is called direct or indirect in the zone of the magnetic cell, which is twice as large as the crystal's primitive cell and folds its bands.", "Where the moments lie on non-metals, the gap in r²SCAN can be far narrower than a hybrid functional's.", "r²SCAN can choose the wrong magnetic order, or give one to a crystal that really has none."], "caution": "Some of these results are doubtful; see the notes after them.", "structure": {"cell": {"a": 10.132, "b": 5.82, "c": 7.472, "beta": 96.3}, "sites": [["K", "2a", 0, 0, 0], ["K", "4i", 0.3306, 0, 0.3064], ["Sr", "2c", 0, 0, 0.5], ["P", "4i", 0.345, 0, 0.7663], ["O", "4i", 0.1923, 0, 0.7358], ["O", "4i", 0.3807, 0, 0.9747], ["O", "8j", 0.0991, 0.2842, 0.3169]], "relaxed_in": "r²SCAN", "before_relaxation": {"source": "a calculated one from the Alexandria database", "space_group": "P-3m1", "cell": {"a": 5.923, "c": 7.793}, "sites": [["K", "1a", 0, 0, 0], ["K", "2d", "1/3", "2/3", 0.2909], ["Sr", "1b", 0, 0, 0.5], ["P", "2d", "1/3", "2/3", 0.7602], ["O", "2d", "1/3", "2/3", 0.9585], ["O", "6i", 0.1903, 0.8097, 0.6937]]}}, "values": {"formation_energy_eV_per_atom": -2.523, "energy_above_hull_meV_per_atom": 69, "cohesive_energy_eV_per_atom": 4.94, "band_gap_eV": 1.13, "gap_is_direct": false, "least_direct_gap_eV": 1.14, "density_g_per_cm3": 2.99, "volume_Å3_per_atom": 15.64, "magnetic_order": "antiferromagnetic", "kind_of_order_is_decided_in_this_method": false, "net_moment_μB_per_formula_unit": 0.0, "dimensions_of_bonding": 3, "is_polar": false, "nearest_neighbours_Å": {"P–O": 1.54, "Sr–O": 2.43, "K–O": 2.58}, "neighbours": {"K1": "10 O (2 at 2.92, 4 at 2.97 and 4 at 3.15 Å)", "K2": "9 O at 2.58 to 3.09 Å [1 more O at 3.64 Å]", "Sr": "6 O (4 at 2.43 and 2 at 2.48 Å) [SrO₆ octahedron, angles 86 to 94°]", "P": "4 O (3 at 1.54 and 1 at 1.56 Å)", "O1": "1 P at 1.54 Å, 1 Sr at 2.48 Å and 3 K (1 at 2.92 and 2 at 2.93 Å)", "O2": "1 P at 1.56 Å and 3 K (1 at 2.58 and 2 at 3.15 Å)", "O3": "1 P at 1.54 Å, 1 Sr at 2.43 Å and 4 K at 2.88 to 3.09 Å"}, "shortest_distances_of_other_pairs_Å": {"K–P": 3.39, "K–Sr": 3.6, "K–K": 3.84}, "lowest_mixture_of_other_formulas": [{"formula": "KSrPO4", "space_group": "Pnma", "share_of_atoms": 0.5, "formation_energy_eV_per_atom": -2.909, "structure_is_from": "the Materials Project"}, {"formula": "K4P2O7", "space_group": "C2", "share_of_atoms": 0.464, "formation_energy_eV_per_atom": -2.448, "structure_is_by_analogy": true}, {"formula": "O2", "space_group": "C2/m", "share_of_atoms": 0.036, "formation_energy_eV_per_atom": -0.028, "structure_is_from": "the Materials Project"}], "energy_above_that_mixture_meV_per_atom": 69}, "notes_on_the_results": {"notes": ["The crystal's relaxation began in space group P-3m1 with 14 atoms in the primitive cell, and didn't keep that symmetry.", "Through its 6 O, Sr shares corners with 6 P. Through its 4 O, P shares corners with 3 Sr. That count leaves out K.", "The magnetic order is undecided, since the lowest states are too close to rank with confidence.", "The gap depends on the order: in r²SCAN and on the same k-points, another state, with a net moment of 1.0 μB per formula unit, has a gap that is 0.12 eV narrower."]}, "run_times": {"relaxation_and_ground_state": ["The learned potential PET-MAD, first guess at the structure, which DFT may not use (14 atoms): 8 s on 4 vCPUs (Intel Xeon).", "r²SCAN single point, 4 runs (14 atoms): from 15 s (48 k-points, spin-polarised) to 49 s (144 k-points, spin-polarised, light settings) on 4 vCPUs (Intel Xeon), summing to 1.8 min.", "r²SCAN single point, 14 runs (spin-polarised): from 9 s (28 atoms, 72 k-points, light settings) to 83 s (56 atoms, 96 k-points) on 16 vCPUs (Intel Xeon), summing to 6.8 min.", "r²SCAN relaxation, 8 runs (spin-polarised): from 8 s (28 atoms, 24 k-points, 2 steps) to 3.9 min (56 atoms, 48 k-points, 12 steps) on 16 vCPUs (Intel Xeon), summing to 8.2 min.", "r²SCAN single point, 2 runs (28 atoms, 72 k-points, spin-polarised, light settings): 4.2 to 6.8 min each on 16 vCPUs (Intel Xeon).", "r²SCAN single point with band energies, 2 runs (28 atoms, 192 k-points, spin-polarised): 44 s (bands at 43 k-points) and 91 s (bands at 75 k-points) on 16 vCPUs (Intel Xeon).", "Together these used 7.6 vCPU-hours."]}}